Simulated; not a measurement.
{"formula": "Ti2MnIr2ZnAl2", "space_group": "P-4m2", "property": "magnetic ground state among collinear orders", "method": {"name": "r²SCAN", "program": "dft", "known_error": "On metals of V to Ni other than oxides and halides in our tests, it told rightly whether a magnet has a net moment or is an antiferromagnet in 82 of 96, made strong magnets' net moments 14% too large on average, and gave moments to 13 of 22 that have no magnetic order. Its competing phases and elements may have used any of our builds. Put on one zero, their energies agreed within 0.13 meV per atom in nine of ten, but about one magnetic run in fifty ended in another state."}, "notes": ["The values leave out spin–orbit coupling."], "caution": "Some of these results are doubtful; see the notes after them.", "values": {"magnetic_order": "none", "kind_of_order_is_decided_in_this_method": true, "net_moment_μB_per_formula_unit": 0.0, "list_of_orders": [{"order": "no moments", "energy_meV_per_magnetic_atom": 0}, {"order": "parallel spins (2.9 μB on Mn)", "energy_meV_per_magnetic_atom": 317}]}, "structure": {"cell": {"a": 4.254, "c": 6.11}, "sites": [["Ti", "2g", 0, 0.5, 0.2379], ["Mn", "1a", 0, 0, 0], ["Ir", "1b", 0.5, 0.5, 0], ["Ir", "1d", 0, 0, 0.5], ["Zn", "1c", 0.5, 0.5, 0.5], ["Al", "2g", 0, 0.5, 0.7575]], "relaxed_in": "r²SCAN", "starting_structure": "a calculated one from the Open Quantum Materials Database"}, "ground_state": {"method": "r²SCAN", "program": "dft", "energy_above_hull_meV_per_atom": 5}, "notes_on_the_results": {"notes": ["By their coarse meshes of k-points, the list's energies can be several meV off.", "This is the lowest state found from six collinear starts. The list's distances and energies, per Mn, are from rougher runs with fewer k-points, on the structure relaxed from parallel spins. With the two compared states relaxed and with the full k-points, this state lies 144 meV per Mn below parallel spins. Of the final runs with clear moments, the lowest is antiferromagnetic, with moments of up to 3.6 μB, and lies 50 meV per Mn above the ground state."]}}